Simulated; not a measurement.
{"formula": "Li2SrGeS4", "space_group": "I-42m", "property": "refractive index and optical absorption", "method": {"name": "r²SCAN by independent particles, moved to HSE06's gap, without excitons, local fields, phonons or spin–orbit coupling", "program": "dft", "known_error": "In our tests on 54 crystals with direct gaps over 1.2 eV, it missed the refractive index measured below the gap by 3% on average, while Abbe numbers were about a quarter too high, and absorption near the edge was often only half the measured."}, "notes": ["The onsets share the error of HSE06's gap. In our tests on 150 semiconductors to which it gave 1 to 4 eV, HSE06 missed the measured gap by 0.3 eV on average, and was up to about 1 eV too narrow in ionic ones.", "Coordinates of k are in the reciprocal axes of the conventional cell.", "The remaining notes are on the crystal's structure and ground state.", "The gap in r²SCAN is typically 20 to 30% too narrow, by our tests."], "structure": {"cell": {"a": 6.561, "c": 7.823}, "sites": [["Li", "4d", 0, 0.5, 0.25], ["Sr", "2a", 0, 0, 0], ["Ge", "2b", 0, 0, 0.5], ["S", "8i", 0.1958, 0.1958, 0.3379]], "relaxed_in": "r²SCAN", "starting_structure": "a measured one from the Crystallography Open Database"}, "values": {"refractive_index_at_long_wavelengths": 2.15, "electronic_permittivity": 4.62, "refractive_index_at_589_nm": 2.22, "refractive_index_at_589_nm_by_polarisation": {"across c": 2.23, "along c": 2.21}, "birefringence_at_long_wavelengths": 0.021, "birefringence_at_589_nm": 0.026, "abbe_number": 21, "onset_of_direct_absorption_at_1_per_μm_eV": 4.31, "onset_above_band_gap_eV": 1.06, "onset_of_direct_absorption_at_10_per_μm_eV": 4.74, "direct_absorption_at_589_nm_per_μm": 0, "efficiency_of_an_ideal_solar_cell_0.5_μm_thick_by_direct_absorption_percent": 0.1}, "measured": ["The measured optical gap is 3.75 eV, at an unstated temperature, from the absorption edge, taken here to be of the form with space group I-42m (Wu et al., Chemical Science, 2019).", "A measured optical gap includes the effect of vibrations, which usually narrow it, by as much as 1 eV in the widest gaps. The exciton's binding lowers it too, and only some calculations include that. It can lie above a calculated one where the gap is indirect or forbidden, or where it is read from a Tauc plot, which depends on the kind of transition that is assumed."], "ground_state": {"method": "r²SCAN", "program": "dft", "energy_above_hull_meV_per_atom": 0, "magnetic_order": "none"}, "notes_on_the_results": {"notes": ["Every transition is moved up by 0.68 eV, which makes the least direct gap 3.24 eV, as in HSE06. That is also its band gap.", "The transition across r²SCAN's least direct gap, at the zone-boundary point k = (0, 0, 1), is forbidden or nearly so: its Kane energy 2|p|²/m is under 0.01 eV. The first transition at that point whose mean Kane energy is 1 eV or more lies 2.23 eV higher.", "Direct absorption that is under 1 per μm, but can still matter in a thick piece, begins at the least direct gap of 3.24 eV.", "Some polarisation reaches 1 per μm at 4.25 eV, and at 4.47 eV all of them do, a spread of 0.21 eV. By axis, it is first reached at 4.25 eV across c and 4.47 eV along c.", "Up to 10 eV, the mean ε₂, smoothed, has peaks of 4.8 at 5.2 eV and 11 at 7.2 eV."]}, "run_times": {"this_property": ["HSE06 single point with band energies (8 atoms, 75 k-points, bands at 3 k-points): 28 s on 16 vCPUs (AMD EPYC).", "r²SCAN single point with independent-particle optics, 2 runs (8 atoms, 5×5×5 k-mesh): 8 s (1 k-point for the optics, 21 empty bands) and 47 s (38 empty bands) on 4 vCPUs (Intel Xeon).", "Together these used 11 vCPU-minutes."]}}